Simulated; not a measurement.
{"material": "amorphous Al₀.₆Y₀.₄O₁.₅ on GaAs", "family": "amorphous insulators on silicon, germanium and other cubic channels", "design": {"channel": "GaAs", "host": "Al", "guest": "Y", "share": 0.4, "nitrogen": 0}, "what": "one cell of amorphous Al₀.₆Y₀.₄O₁.₅", "formula": "Al26Y18O66", "method": "Quenched from the melt with the learned potential PET-MAD, which also gave the vibrations, and relaxed with its cell in r²SCAN (our DFT code). The gap with vibrations is from one snapshot, so its difference from the gap at rest is noisy. A gap is at Γ. It passes over one filled level for every 20 anions, and up to as many empty ones that are spread over fewer than ten atoms. The optical permittivity is from r²SCAN in VASP.", "check_against_measurements": {"summary": "This method failed its check, against internal photoemission from one group on 12 channels and photoemission from seven groups on silicon. Between channels, a change in the insulator's conduction edge over the channel's valence edge was 0.68 eV off (root mean square), where 0.5 was allowed and predicting no change gives 0.70. A change of insulator was 0.69 eV off for electrons, against 0.64, and 0.87 for holes, against 0.92. Without silica, both were about twice as far off as predicting no change. Against internal photoemission, the conduction edges of insulators other than silica lay 0.5 eV too low on silicon, on average, and 0.5 eV too high on germanium. Barriers for holes were 0.7 eV too high on average, and Al₂O₃'s and HfO₂'s on silicon 0.9 to 2.3 eV too high. Nine of the alloy channels weren't compared, SiGe among them. The channel's gap, which the barrier for electrons subtracts, is unchecked, as are the density, the permittivity and the bonds.", "properties": {}}, "caveats": ["By our own rule, a cell is partly crystallised if its cations' strongest Bragg peak is over half a perfect crystal's. Glassy ones have 0.15 to 0.4 of it, and some lie between.", "The hybrid's gaps of these glasses can miss those of real films by about 2 eV either way. Silica's is 9.9 eV against a measured 8.9 (Afanas'ev and Stesmans, 2000)."], "quench_ps": 13.8, "partly_crystallised": false, "density_g_cm3": 3.775, "optical_permittivity_zz": 3.09, "gap_ev": {"r2scan": 4.247, "hse06": 5.28, "dielectric_dependent_pbe0": 6.718, "dielectric_dependent_pbe0_with_vibrations": 6.504}, "cations": {"Al": {"anions_around": 4.038, "median_bond_angstrom": 1.763}, "Y": {"anions_around": 6.167, "median_bond_angstrom": 2.292}}, "largest_force_left_ev_angstrom": 0.062, "structure_from_learned_potential": {"lattice_angstrom": [[11.363, 0.0, 0.0], [0.0, 11.363, 0.0], [0.0, 0.0, 11.363]], "sites_fractional": [["O", 0.7525, 0.1115, 0.2846], ["Al", 0.6975, 0.3602, 0.409], ["O", 0.5986, 0.561, 0.7443], ["O", 0.7031, 0.412, 0.8883], ["Al", 0.0932, 0.79, 0.0108], ["O", 0.8708, 0.5828, 0.8719], ["Al", 0.8305, 0.7227, 0.5005], ["O", 0.0857, 0.2411, 0.5592], ["O", 0.398, 0.4172, 0.6371], ["Al", 0.3242, 0.9181, 0.4784], ["O", 0.2453, 0.0517, 0.4708], ["Y", 0.9558, 0.7458, 0.229], ["O", 0.7786, 0.2674, 0.4984], ["Y", 0.3045, 0.2791, 0.0295], ["O", 0.1443, 0.7802, 0.1558], ["O", 0.9689, 0.8038, 0.8005], ["O", 0.8487, 0.2177, 0.7922], ["Y", 0.3637, 0.0151, 0.2099], ["Al", 0.2747, 0.5829, 0.9689], ["O", 0.2261, 0.4126, 0.426], ["O", 0.1829, 0.0814, 0.1904], ["Al", 0.0603, 0.1125, 0.2937], ["Al", 0.591, 0.3275, 0.9511], ["O", 0.4442, 0.3389, 0.9044], ["Y", 0.247, 0.5063, 0.2361], ["O", 0.6563, 0.1878, 0.9371], ["O", 0.7359, 0.9831, 0.0826], ["O", 0.3519, 0.6179, 0.0992], ["Al", 0.8711, 0.6921, 0.7657], ["Al", 0.7078, 0.1585, 0.7922], ["O", 0.9403, 0.4101, 0.6858], ["O", 0.9477, 0.0748, 0.4206], ["Y", 0.5605, 0.6397, 0.4468], ["O", 0.5109, 0.804, 0.7974], ["O", 0.2113, 0.4496, 0.0274], ["Y", 0.5567, 0.0262, 0.9702], ["O", 0.4628, 0.1605, 0.1051], ["Y", 0.096, 0.8223, 0.6568], ["O", 0.3268, 0.8681, 0.327], ["Al", 0.9854, 0.5245, 0.5971], ["O", 0.1737, 0.1595, 0.9649], ["Al", 0.4482, 0.5341, 0.7188], ["Al", 0.1753, 0.1184, 0.5885], ["O", 0.971, 0.0575, 0.1777], ["O", 0.8252, 0.2493, 0.0945], ["O", 0.7958, 0.4097, 0.2971], ["O", 0.3665, 0.3431, 0.2155], ["Y", 0.5118, 0.7115, 0.1178], ["Al", 0.6145, 0.6927, 0.8257], ["O", 0.9367, 0.7809, 0.0425], ["O", 0.1044, 0.6135, 0.6279], ["O", 0.6849, 0.7623, 0.5295], ["O", 0.5742, 0.3038, 0.3345], ["Al", 0.7485, 0.5423, 0.955], ["Y", 0.4282, 0.2363, 0.7243], ["O", 0.6354, 0.6497, 0.9738], ["O", 0.5076, 0.042, 0.3288], ["O", 0.4082, 0.5491, 0.3814], ["O", 0.8173, 0.5022, 0.0841], ["O", 0.1392, 0.6558, 0.9487], ["O", 0.8308, 0.8655, 0.3275], ["O", 0.7005, 0.0052, 0.8034], ["Y", 0.6326, 0.8982, 0.6511], ["Al", 0.943, 0.922, 0.4183], ["O", 0.4887, 0.9005, 0.1046], ["O", 0.4222, 0.0751, 0.8468], ["Al", 0.5274, 0.0725, 0.4776], ["Al", 0.0936, 0.334, 0.4382], ["Al", 0.8249, 0.0987, 0.1477], ["O", 0.0666, 0.8723, 0.3463], ["O", 0.0186, 0.5347, 0.2073], ["O", 0.3637, 0.6046, 0.8377], ["O", 0.6242, 0.2545, 0.7096], ["O", 0.4649, 0.9423, 0.5476], ["O", 0.1849, 0.651, 0.3453], ["Al", 0.8806, 0.2363, 0.9481], ["Y", 0.7394, 0.4061, 0.682], ["Al", 0.7958, 0.1289, 0.4338], ["Y", 0.0365, 0.2619, 0.7491], ["O", 0.2445, 0.801, 0.5347], ["O", 0.9928, 0.339, 0.9294], ["O", 0.4171, 0.6604, 0.6247], ["Y", 0.0101, 0.5106, 0.0077], ["O", 0.7398, 0.7725, 0.7854], ["O", 0.9922, 0.4538, 0.4565], ["O", 0.9257, 0.838, 0.5453], ["O", 0.8691, 0.6375, 0.3759], ["O", 0.4566, 0.1947, 0.5343], ["Al", 0.923, 0.5006, 0.3258], ["Al", 0.0807, 0.0669, 0.0561], ["Al", 0.3729, 0.7469, 0.7527], ["Y", 0.8618, 0.9152, 0.9196], ["O", 0.9358, 0.0905, 0.9666], ["O", 0.6822, 0.0393, 0.5065], ["O", 0.1149, 0.937, 0.973], ["O", 0.2401, 0.1892, 0.7164], ["O", 0.8625, 0.6222, 0.6228], ["O", 0.6443, 0.4715, 0.5014], ["Al", 0.7595, 0.3775, 0.1502], ["Al", 0.1933, 0.7965, 0.3011], ["O", 0.1016, 0.0175, 0.6823], ["O", 0.6081, 0.3625, 0.1064], ["Al", 0.5084, 0.2809, 0.1978], ["Y", 0.6584, 0.9287, 0.268], ["Y", 0.2571, 0.6041, 0.5126], ["Y", 0.4135, 0.3602, 0.4437], ["O", 0.2559, 0.8358, 0.7794], ["Y", 0.2357, 0.0218, 0.8343], ["O", 0.0651, 0.263, 0.3087], ["O", 0.5964, 0.7358, 0.2808]]}, "structure_after_r2scan": {"lattice_angstrom": [[11.236, 0.108, 0.172], [0.108, 11.587, -0.201], [0.172, -0.201, 11.352]], "sites_fractional": [["O", 0.7472, 0.1143, 0.2863], ["Al", 0.6966, 0.358, 0.4027], ["O", 0.6009, 0.5659, 0.7396], ["O", 0.6976, 0.4166, 0.8811], ["Al", 0.0939, 0.7878, 0.0135], ["O", 0.875, 0.5846, 0.8729], ["Al", 0.8258, 0.7223, 0.5102], ["O", 0.0967, 0.2404, 0.5485], ["O", 0.4034, 0.4155, 0.6448], ["Al", 0.3304, 0.9126, 0.4751], ["O", 0.2575, 0.0474, 0.4687], ["Y", 0.9533, 0.7432, 0.2306], ["O", 0.775, 0.2698, 0.4939], ["Y", 0.3039, 0.2782, 0.0304], ["O", 0.1414, 0.7768, 0.1585], ["O", 0.9731, 0.8031, 0.801], ["O", 0.8596, 0.2084, 0.7995], ["Y", 0.3626, 0.0176, 0.2188], ["Al", 0.2768, 0.5814, 0.9709], ["O", 0.2261, 0.4151, 0.4251], ["O", 0.1766, 0.0649, 0.2075], ["Al", 0.0494, 0.1135, 0.2987], ["Al", 0.5916, 0.3312, 0.9481], ["O", 0.4432, 0.3379, 0.9069], ["Y", 0.2526, 0.5079, 0.2336], ["O", 0.651, 0.1909, 0.937], ["O", 0.7351, 0.9915, 0.0787], ["O", 0.3533, 0.6176, 0.0996], ["Al", 0.8749, 0.6928, 0.7713], ["Al", 0.7143, 0.1588, 0.7954], ["O", 0.9326, 0.4129, 0.6782], ["O", 0.9422, 0.0724, 0.423], ["Y", 0.5681, 0.6377, 0.4343], ["O", 0.5085, 0.8042, 0.7978], ["O", 0.2141, 0.4515, 0.0277], ["Y", 0.5546, 0.0324, 0.9697], ["O", 0.4612, 0.1587, 0.1105], ["Y", 0.0934, 0.8298, 0.6506], ["O", 0.3306, 0.8618, 0.3213], ["Al", 0.9815, 0.5267, 0.5946], ["O", 0.1841, 0.1465, 0.9857], ["Al", 0.4499, 0.5388, 0.7162], ["Al", 0.1837, 0.1187, 0.5859], ["O", 0.9659, 0.0591, 0.1801], ["O", 0.8298, 0.2471, 0.0905], ["O", 0.794, 0.4118, 0.2919], ["O", 0.3642, 0.3451, 0.2111], ["Y", 0.5067, 0.7193, 0.1156], ["Al", 0.6149, 0.6956, 0.8247], ["O", 0.9351, 0.7881, 0.0465], ["O", 0.0993, 0.6156, 0.6248], ["O", 0.676, 0.7584, 0.5349], ["O", 0.5716, 0.3036, 0.3316], ["Al", 0.7479, 0.5419, 0.9509], ["Y", 0.4291, 0.2374, 0.7274], ["O", 0.6337, 0.651, 0.9714], ["O", 0.5081, 0.0365, 0.3346], ["O", 0.4125, 0.5464, 0.3823], ["O", 0.8158, 0.4969, 0.0765], ["O", 0.1387, 0.6517, 0.9514], ["O", 0.8272, 0.8693, 0.324], ["O", 0.7043, 0.0078, 0.8043], ["Y", 0.6314, 0.9006, 0.6551], ["Al", 0.9337, 0.9211, 0.4215], ["O", 0.4933, 0.9061, 0.105], ["O", 0.4209, 0.0769, 0.8435], ["Al", 0.5249, 0.0703, 0.4831], ["Al", 0.0944, 0.3357, 0.4326], ["Al", 0.8214, 0.1027, 0.1481], ["O", 0.0619, 0.8615, 0.358], ["O", 0.0134, 0.5376, 0.2056], ["O", 0.365, 0.6093, 0.8397], ["O", 0.6299, 0.25, 0.7116], ["O", 0.4658, 0.9426, 0.5508], ["O", 0.1874, 0.6512, 0.3433], ["Al", 0.9051, 0.2254, 0.9505], ["Y", 0.7291, 0.4061, 0.6739], ["Al", 0.7887, 0.129, 0.4351], ["Y", 0.0338, 0.2706, 0.7356], ["O", 0.2472, 0.8007, 0.5288], ["O", 0.0075, 0.334, 0.9254], ["O", 0.4132, 0.658, 0.6254], ["Y", 0.0126, 0.5079, 0.0062], ["O", 0.7415, 0.7752, 0.7919], ["O", 0.989, 0.4552, 0.4523], ["O", 0.9105, 0.844, 0.55], ["O", 0.8595, 0.6384, 0.3799], ["O", 0.4546, 0.1967, 0.536], ["Al", 0.9184, 0.5033, 0.3256], ["Al", 0.0872, 0.0546, 0.067], ["Al", 0.3704, 0.7473, 0.7546], ["Y", 0.8611, 0.917, 0.9212], ["O", 0.9504, 0.0813, 0.9669], ["O", 0.681, 0.042, 0.512], ["O", 0.1298, 0.9285, 0.9795], ["O", 0.2367, 0.1921, 0.7192], ["O", 0.8604, 0.626, 0.6263], ["O", 0.6401, 0.4691, 0.4982], ["Al", 0.7604, 0.3773, 0.1441], ["Al", 0.1935, 0.7939, 0.3019], ["O", 0.1057, 0.02, 0.6752], ["O", 0.6081, 0.3626, 0.105], ["Al", 0.5077, 0.2825, 0.195], ["Y", 0.6573, 0.9292, 0.2589], ["Y", 0.2572, 0.6084, 0.5093], ["Y", 0.4151, 0.3634, 0.4508], ["O", 0.2518, 0.8391, 0.7729], ["Y", 0.2337, 0.0234, 0.8332], ["O", 0.0583, 0.2616, 0.3064], ["O", 0.5977, 0.7381, 0.2736]]}, "run_times": ["r²SCAN and HSE06 on the channel's crystal in our DFT code (8 atoms): 46 s on 16 vCPUs (Intel Xeon).", "melt, quench and vibrations of the glass with PET-MAD, 6 runs (110 atoms): 780 to 2,327 s each on 4 vCPUs (AMD EPYC, Intel Xeon).", "r²SCAN relaxation of the glass in our DFT code, 6 runs (110 atoms): 88 to 298 s each on 16 vCPUs (AMD EPYC, Intel Xeon).", "levels of the glass in our DFT code, once with HSE06 and twice with dielectric-dependent PBE0, 6 runs (110 atoms): 151 to 569 s each on 16 vCPUs (AMD EPYC).", "melt and quench of the insulator on the channel with PET-MAD, 10 runs (245 atoms): 569 to 1,278 s each on 16 vCPUs (AMD EPYC, Intel Xeon).", "r²SCAN relaxation of the stack in our DFT code, 10 runs (245 atoms): 190 to 806 s each on 16 vCPUs (AMD EPYC, Intel Xeon)."]}